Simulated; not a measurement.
{"formula": "Hf2MnFe3", "space_group": "P6_3/mmc", "property": "relaxed structure and formation energy", "method": {"name": "r²SCAN", "program": "dft", "known_error": "On magnetic metals in our tests, it missed measured formation enthalpies by 0.08 eV per atom and volumes by 2% on average. Its competing phases and elements may have used any of our builds. Put on one zero, their energies agreed within 0.13 meV per atom in nine of ten, but about one magnetic run in fifty ended in another state."}, "notes": ["A learned potential took the relaxation's first steps, and DFT finished it. No distortion of lower symmetry was looked for, except any that an order of spins or orbitals brings, so the crystal may be unstable against one.", "The values with spin–orbit coupling rest on a further run, with no atom moved and the spins started along c. All the others leave it out.", "The hull is built from a list of measured and predicted phases of these elements, in the same method. Most of those were relaxed by a learned potential and then loosely by DFT, which in a few left the potential's cell as it was.", "In our tests the cohesive energies of 22 transition metals missed by 0.4 eV per atom on average, and a compound carries its elements' errors in proportion.", "The states at the Fermi level are averaged over about 0.1 eV.", "r²SCAN puts the magnetic metals Cr, Fe and Co too low in energy beside many of their compounds, so one that has been made can seem unstable, most of all where that element is among its competing phases. In our tests, the formation energies of CoSb, Co₂P, Zr₂Co, HfCo₂, FeGe, FeSi and Cr₃Si lay about 0.1 to 0.2 eV per atom above measured ones, but those of Pt's alloys with Cr or Fe (CrPt₃, FePt, FePt₃ and Fe₃Pt) lay about as far below.", "r²SCAN can give a metal moments that are too large, or that the real one lacks, and can choose the wrong order."], "caution": "Some of these results are doubtful; see the notes after them.", "structure": {"cell": {"a": 4.957, "c": 8.265}, "sites": [["Hf", "4f", "1/3", "2/3", 0.0635], ["Mn", "2a", 0, 0, 0], ["Fe", "6h", 0.832, 0.664, 0.25]], "relaxed_in": "r²SCAN", "before_relaxation": {"source": "a calculated one from the Alexandria database", "space_group": "P6_3/mmc", "cell": {"a": 4.932, "c": 8.076}, "sites": [["Hf", "4f", "1/3", "2/3", 0.0626], ["Mn", "2a", 0, 0, 0], ["Fe", "6h", 0.832, 0.664, 0.25]]}}, "values": {"formation_energy_eV_per_atom": -0.206, "energy_above_hull_meV_per_atom": 34, "cohesive_energy_eV_per_atom": 5.2, "band_gap_eV": 0.0, "states_at_fermi_level_per_eV_per_atom": 0.39, "unenhanced_sommerfeld_coefficient_mJ_per_K2_per_mol_of_atoms": 0.92, "density_g_per_cm3": 10.94, "volume_Å3_per_atom": 14.66, "magnetic_order": "ferrimagnetic", "kind_of_order_is_decided_in_this_method": true, "net_moment_μB_per_formula_unit": 7.18, "formation_energy_with_spin_orbit_eV_per_atom": -0.21, "band_gap_with_spin_orbit_eV": 0.0, "states_at_fermi_level_with_spin_orbit_per_eV_per_atom": 0.4, "dimensions_of_bonding": 3, "is_polar": false, "nearest_neighbours_Å": {"Fe–Fe": 2.46, "Mn–Fe": 2.52, "Hf–Mn": 2.91}, "neighbours": {"Hf": "3 Mn at 2.91 Å, 9 Fe (6 at 2.92 and 3 at 2.95 Å) and 4 Hf (3 at 3.05 and 1 at 3.08 Å)", "Mn": "6 Fe at 2.52 Å and 6 Hf at 2.91 Å [icosahedron]", "Fe": "4 Fe (2 at 2.46 and 2 at 2.50 Å), 2 Mn at 2.52 Å and 6 Hf (4 at 2.92 and 2 at 2.95 Å) [icosahedron]"}, "lowest_mixture_of_other_formulas": [{"formula": "HfFe2", "space_group": "Fd-3m", "share_of_atoms": 0.75, "formation_energy_eV_per_atom": -0.256, "structure_is_from": "the Materials Project"}, {"formula": "HfMn2", "space_group": "P6_3/mmc", "share_of_atoms": 0.25, "formation_energy_eV_per_atom": -0.192, "structure_is_from": "the Materials Project"}], "energy_above_that_mixture_meV_per_atom": 34}, "notes_on_the_results": {"notes": ["The formation energy is relative to hcp Hf, antiferromagnetic δ-Mn (lower in r²SCAN than its usual form) and ferromagnetic bcc Fe.", "Another structure of this formula, one from Alexandria in space group R-3m, lies 20 meV per atom below the crystal. That structure has a formation energy of −0.226 eV per atom and 14.6 Å³ per atom, and is listed with 6 atoms in its primitive cell. On its own mesh of k-points, that structure's gap is zero in r²SCAN."]}, "run_times": {"relaxation_and_ground_state": ["The learned potential PET-OMat, first guess at the structure, which DFT may not use (12 atoms): 14 s on 4 vCPUs (AMD EPYC).", "r²SCAN single point, 3 runs (12 atoms, spin-polarised): from 41 s (75 k-points) to 1.8 min (320 k-points, light settings) on 4 vCPUs (Intel Xeon), summing to 4.0 min.", "r²SCAN relaxation, 5 runs (spin-polarised): from 26 s (12 atoms, 320 k-points, 6 steps) to 4.2 min (24 atoms, 128 k-points, 11 steps) on 16 vCPUs, summing to 9.2 min.", "r²SCAN single point, 5 runs (12 atoms, 320 k-points, light settings): from 18 s to 97 s (spin-polarised) on 4 vCPUs (Intel Xeon), summing to 4.3 min.", "r²SCAN single point, 13 runs (spin-polarised): from 18 s (24 atoms, 160 k-points, light settings) to 82 s (12 atoms, 600 k-points) on 16 vCPUs, summing to 10 min.", "r²SCAN single point with band energies (12 atoms, 600 k-points, bands at 125 k-points, spin-polarised): 50 s on 16 vCPUs (Intel Xeon).", "r²SCAN single point with density of states (12 atoms, 144 k-points, 1,152-point k-mesh for the density of states, spin-polarised): 28 s on 16 vCPUs (Intel Xeon).", "r²SCAN+SOC single point with density of states (12 atoms, 144 k-points, 1,152-point k-mesh for the density of states): 62 s on 16 vCPUs (Intel Xeon).", "Together these used 6.3 vCPU-hours."]}}